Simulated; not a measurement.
{"formula": "Co4Ir5", "space_group": "I4/mmm", "property": "magnetic moments under pressure", "method": {"name": "r²SCAN, from cells of slightly less and more volume with the shape and atoms relaxed, at 0 K", "program": "dft", "known_error": "In our tests of r²SCAN on three strongly magnetic metals, the net moment's fall with pressure was within 12% of the measured one in two of them, but three times too small in YFe₂, and in 29 crystals whose d ln m/d ln V was 1 or more, another meta-GGA found no magnetic order in half, and typically differed by a factor of two in the rest."}, "notes": ["The values leave out spin–orbit coupling.", "The remaining notes are on the crystal's structure and ground state.", "r²SCAN puts the magnetic metals Cr, Fe and Co too low in energy beside many of their compounds, so one that has been made can seem unstable, most of all where that element is among its competing phases.", "r²SCAN can give a metal moments that are too large, or that the real one lacks, and can choose the wrong order."], "caution": "The crystal's structure or ground state is in some doubt; see the notes after the results.", "values": {"log_moment_slope_with_log_volume": 1.27, "hydrostatic_bulk_modulus_GPa": 260}, "structure": {"cell": {"a": 7.874, "c": 3.767}, "sites": [["Co", "8i", 0.3354, 0, 0], ["Ir", "2a", 0, 0, 0], ["Ir", "8h", 0.3317, 0.3317, 0]], "relaxed_in": "r²SCAN", "starting_structure": "a calculated one from the Alexandria database"}, "ground_state": {"method": "r²SCAN", "program": "dft", "energy_above_hull_meV_per_atom": 86, "magnetic_order": "antiferromagnetic"}, "notes_on_the_results": {"notes": ["With 2% less and more volume (steps of 0.02 in ln V), and the shape and atoms relaxed, in the same magnetic order, the pressure changes by +5.52 and −4.90 GPa, which is a bulk modulus of 260 GPa. Each 1% of volume changes a by 0.34% and c by 0.31%.", "The integral of the spin density's size, which is 1.06 μB per atom, changes by −2.58% when squeezed and by +2.49% when stretched, so d ln m/d ln V is 1.27.", "The remaining notes are on the crystal's structure and ground state.", "In its magnetic order, a distortion strains the crystal by up to 0.5% and shifts atoms by up to 0.04 Å, which is averaged out in the structure that is given."]}, "run_times": {"this_property": ["r²SCAN relaxation in a fixed cell, 6 runs (18 atoms, 450 k-points, spin-polarised): from 91 s (2 steps) to 4.7 min (5 steps) on 16 vCPUs, summing to 14 min."]}}